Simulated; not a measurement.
{"formula": "LiTa6O15", "space_group": "Pmc2_1", "property": "relaxed structure and formation energy", "method": {"name": "r²SCAN", "program": "dft", "known_error": "On oxides and halides in our tests, it missed measured formation enthalpies by 0.07 eV per atom and volumes by 1% on average. Its competing phases and elements may have used any of our builds. Put on one zero, their energies agreed within 0.13 meV per atom in nine of ten, but about one magnetic run in fifty ended in another state."}, "notes": ["A learned potential took the relaxation's first steps, and DFT finished it. No distortion of lower symmetry was looked for, except any that an order of spins or orbitals brings, so the crystal may be unstable against one.", "In our tests the cohesive energies of 22 transition metals missed by 0.4 eV per atom on average, and a compound carries its elements' errors in proportion.", "A label such as Ta1 counts that element's sites, in the structure's order.", "The formation energy is relative to bcc Li, bcc Ta and O₂ molecules.", "Its gap is called direct or indirect in the zone of the magnetic cell, which is twice as large as the crystal's primitive cell and folds its bands.", "r²SCAN can choose the wrong magnetic order, or give one to a crystal that really has none."], "caution": "Some of these results are doubtful; see the notes after them.", "structure": {"cell": {"a": 3.865, "b": 8.983, "c": 16.851}, "sites": [["Li", "2a", 0, 0.1543, 0.0002], ["Ta", "2b", 0.5, 0.0487, 0.1155], ["Ta", "2b", 0.5, 0.1842, 0.8047], ["Ta", "2b", 0.5, 0.1867, 0.4221], ["Ta", "2b", 0.5, 0.3157, 0.6114], ["Ta", "2b", 0.5, 0.3966, 0.9924], ["Ta", "2b", 0.5, 0.3992, 0.2313], ["O", "2a", 0, 0.0527, 0.1051], ["O", "2a", 0, 0.1778, 0.799], ["O", "2a", 0, 0.1879, 0.4224], ["O", "2a", 0, 0.3154, 0.6138], ["O", "2a", 0, 0.3771, 0.9985], ["O", "2b", 0.5, 0.0039, 0.8684], ["O", "2b", 0.5, 0.1277, 0.6866], ["O", "2b", 0.5, 0.13, 0.5373], ["O", "2b", 0.5, 0.1807, 0.0235], ["O", "2b", 0.5, 0.1984, 0.1952], ["O", "2b", 0.5, 0.3352, 0.8846], ["O", "2b", 0.5, 0.3385, 0.3366], ["O", "2b", 0.5, 0.3861, 0.4935], ["O", "2b", 0.5, 0.3861, 0.7321], ["O", "2b", 0.5, 0.4525, 0.1142]], "relaxed_in": "r²SCAN", "before_relaxation": {"source": "a calculated one from the Alexandria database", "space_group": "Pmc2_1", "cell": {"a": 3.897, "b": 9.075, "c": 17.016}, "sites": [["Li", "2a", 0, 0.1551, 0], ["Ta", "2b", 0.5, 0.0481, 0.1156], ["Ta", "2b", 0.5, 0.184, 0.8049], ["Ta", "2b", 0.5, 0.1867, 0.4219], ["Ta", "2b", 0.5, 0.3154, 0.6114], ["Ta", "2b", 0.5, 0.3972, 0.9927], ["Ta", "2b", 0.5, 0.3994, 0.2309], ["O", "2a", 0, 0.0516, 0.1057], ["O", "2a", 0, 0.1771, 0.7993], ["O", "2a", 0, 0.1882, 0.4215], ["O", "2a", 0, 0.3151, 0.6136], ["O", "2a", 0, 0.3789, 0.9979], ["O", "2b", 0.5, 0.0038, 0.8685], ["O", "2b", 0.5, 0.1281, 0.6866], ["O", "2b", 0.5, 0.1299, 0.5369], ["O", "2b", 0.5, 0.1819, 0.0244], ["O", "2b", 0.5, 0.1996, 0.1942], ["O", "2b", 0.5, 0.3335, 0.8851], ["O", "2b", 0.5, 0.3372, 0.3358], ["O", "2b", 0.5, 0.3858, 0.4933], ["O", "2b", 0.5, 0.3863, 0.7323], ["O", "2b", 0.5, 0.4531, 0.1142]]}}, "values": {"formation_energy_eV_per_atom": -2.951, "cohesive_energy_eV_per_atom": 7.13, "band_gap_eV": 1.49, "gap_is_direct": true, "least_direct_gap_eV": 1.49, "density_g_per_cm3": 7.56, "volume_Å3_per_atom": 13.3, "magnetic_order": "antiferromagnetic", "kind_of_order_is_decided_in_this_method": true, "net_moment_μB_per_formula_unit": 0.0, "dimensions_of_bonding": 3, "is_polar": true, "nearest_neighbours_Å": {"Ta–O": 1.86, "Li–O": 1.99}, "neighbours": {"Li": "4 O (3 at 1.99 and 1 at 2.00 Å) [LiO₄, all to one side, with angles of 83, 118 and 153°]", "Ta1 and Ta5": "6 O at 1.90 to 2.11 Å [TaO₆ octahedron, uneven bonds, angles 76 to 107°]", "Ta2 and Ta3": "6 O at 1.91 to 2.19 Å [TaO₆ octahedron, uneven bonds, angles 70 to 109°]", "Ta4": "7 O at 1.93 to 2.13 Å [TaO₇ pentagonal bipyramid]", "Ta6": "4 O at 1.86 to 2.03 Å [TaO₄ square, angles 77 to 107°]", "O1 and O5": "2 Ta at 1.94 Å and 1 Li at 1.99 to 2.00 Å", "O2, O3, O4 and O6": "2 Ta at 1.93 to 1.94 Å (173 to 179° apart)", "O7, O8 and O13": "3 Ta at 1.95 to 2.16 Å", "O9": "2 Ta at 1.95 and 2.01 Å and 2 Li at 1.99 Å", "O10, O11 and O12": "2 Ta at 1.86 to 1.98 Å (152 to 154° apart)", "O14 and O15": "3 Ta at 1.93 to 2.19 Å"}, "shortest_distances_of_other_pairs_Å": {"Li–Ta": 2.9, "Ta–Ta": 3.26, "Li–Li": 3.87}, "energy_above_hull_meV_per_atom": null}, "notes_on_the_results": {"notes": ["The energy above the hull has no value, since the competing phases weren't searched for spins that no one atom holds, which could lower them too. Nor were the elements, so the formation energy may be too low. The crystal's state without spin lies at least 91 meV per atom above the hull, by our list of measured and predicted phases in the same method, and perhaps much more.", "Through its 4 O, Li shares edges with 4 Ta, and corners with 2 Li (Li–O–Li 153°). Through its 4 to 7 O, each Ta shares edges with 0 to 2 Li and 1 to 5 Ta, and corners with 2 to 6 Ta.", "The spin density's absolute value adds up to 0.66 μB per formula unit, and the moments within atomic spheres, without their signs, to 0.19. Before it's relaxed, this state lies 3.5 meV per atom below the one without spin, and 3.4 on a finer k-mesh. DFT often gives a crystal a spread spin that the real one lacks, so that spin, and any gap that it opens, may not be real.", "Its bands and formation energy have no values with spin–orbit coupling, since the further runs for that didn't find the crystal's gap again, even without the coupling. In r²SCAN their gaps are 1.37 eV with it and 1.41 eV without it, on their own k-mesh.", "Where a spin is spread over several atoms, as here, the gap in r²SCAN was typically about half of HSE06's in our tests.", "Another pattern of the spins is too close in energy to rank, so the pattern is in doubt, and with it the bands near the Fermi level."]}, "run_times": {"relaxation_and_ground_state": ["The learned potential PET-MAD, first guess at the structure, which DFT may not use (44 atoms): 29 s on 4 vCPUs (Intel Xeon).", "r²SCAN single point, 19 runs: from 17 s (44 atoms, 32 k-points, light settings) to 16 min (88 atoms, 80 k-points, spin-polarised) on 16 vCPUs, summing to 32 min.", "r²SCAN single point, 14 runs: from 67 s (44 atoms, 48 k-points, light settings) to 12 min (44 atoms, 384 k-points) on 4 vCPUs (Intel Xeon), summing to 58 min.", "r²SCAN relaxation, 2 runs (80 k-points): 80 s (44 atoms, 7 steps) and 12 min (88 atoms, spin-polarised, 6 steps) on 16 vCPUs.", "r²SCAN single point with band energies, 3 runs (88 atoms, spin-polarised): from 1.9 min (12 k-points, bands at 10 k-points) to 6.2 min (80 k-points, bands at 19 k-points) on 16 vCPUs (Intel Xeon), summing to 14 min.", "r²SCAN+SOC single point with band energies (88 atoms, 12 k-points, bands at 10 k-points): 1.7 h on 16 vCPUs (Intel Xeon).", "Together these used 47 vCPU-hours."]}}